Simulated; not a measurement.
{"formula": "K2ZrF6", "space_group": "Cmcm", "property": "spin–orbit splittings at the band edges", "method": {"name": "r²SCAN with spin–orbit coupling", "program": "dft", "known_error": "In our tests on 11 semiconductors with no atom heavier than tellurium, r²SCAN's split-off energies were typically 5% under the measured ones (in Carrier and Wei, arXiv:cond-mat/0403409), while its gaps are usually too narrow, and its spin splittings have had only one test against measurement (Sakano et al., arXiv:1205.3005)."}, "notes": ["The bands, and so the gap, were made self-consistent with spin–orbit coupling, with no atom moved.", "The crystal has an inversion, which with time reversal keeps every level twofold, so no band's spins are split.", "Coordinates of k are in the reciprocal axes of the conventional cell.", "The remaining notes are on the crystal's structure and ground state.", "A measured crystal that otherwise matches it is reported with a distortion to a lower symmetry, which the calculated one lacks.", "The gap of a halide in r²SCAN is typically 25 to 35% too narrow, by our tests."], "values": {"r²SCAN_gap_without_the_coupling_eV": 6.65, "r²SCAN_gap_with_the_coupling_eV": 6.65, "valence_top_at": "near k = (0, 1, 0.42)", "conduction_bottom_at": "near k = (0.39, 0, 0.03)", "valence_spin_splitting_meV": 0, "valence_spin_splitting_coefficient_α_eV_Å": 0, "conduction_spin_splitting_meV": 0, "conduction_spin_splitting_coefficient_α_eV_Å": 0}, "structure": {"cell": {"a": 6.569, "b": 11.459, "c": 6.872}, "sites": [["K", "8f", 0, 0.1553, -0.0001], ["Zr", "4c", 0, 0.5521, 0.25], ["F", "8f", 0, 0.3996, 0.0476], ["F", "8g", 0.1905, 0.6995, 0.25], ["F", "8g", 0.2071, 0.9917, 0.25]], "relaxed_in": "r²SCAN", "starting_structure": "a calculated one from the Materials Project"}, "ground_state": {"method": "r²SCAN", "program": "dft", "energy_above_hull_meV_per_atom": 0, "magnetic_order": "none"}, "notes_on_the_results": {"notes": ["Without the coupling, neither edge is a threefold level that lies clear of the other bands, so no split-off energy is given."]}, "run_times": {"this_property": ["r²SCAN+SOC single point with band energies (18 atoms, 36 k-points, with a search for the band edges over many further k-points): 15 s on 16 vCPUs (AMD EPYC)."]}}